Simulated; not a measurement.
{"formula": "Ca2AlTiSi2O9F", "space_group": "P1", "property": "infrared spectrum", "method": {"name": "r²SCAN, from the harmonic vibrations at Γ and the Born charges", "program": "dft", "known_error": "In our tests of r²SCAN on 200 measured infrared and Raman lines of 41 crystals, half of the frequencies were within 1.6% and nine in ten within 7%, soft ones worst, but no intensity was compared with a measurement."}, "notes": ["By symmetry, the optical modes are 45A, seen in both Raman and infrared spectra.", "Only a few kinds of bond are examined in naming a mode's motion, so it may also stretch others.", "The lines are at their harmonic, transverse frequencies. Stability away from Γ wasn't calculated. Intensities are areas, averaged over directions and for a mole of the formula as it's written. A relative one has the largest as 100. Only the main shares of the kinetic energy are given.", "The remaining notes are on the crystal's structure and ground state.", "In a wide-gap oxide of Ti, V, Nb, Ta, Mo or W, the gap in r²SCAN is typically 0 to 15% below the measured edge of absorption, by our tests."], "caution": "Some of these results are doubtful; see the notes after them.", "values": {"infrared_active_lines": 45, "strongest_line_cm-1": 823, "its_intensity_km_per_mol": 1835, "total_intensity_km_per_mol": 13877, "highest_polar_longitudinal_frequency_cm-1": 1029, "lines": [{"frequency_cm-1": 78, "symmetry": "A", "relative_intensity": 0, "raman_active": true, "kinetic_energy": "Ca 76%, O 20%"}, {"frequency_cm-1": 99, "symmetry": "A", "relative_intensity": 15, "raman_active": true, "kinetic_energy": "Ca 74%"}, {"frequency_cm-1": 143, "symmetry": "A", "relative_intensity": 0, "raman_active": true, "kinetic_energy": "O 49%, F 21%, Si 16%"}, {"frequency_cm-1": 166, "symmetry": "A", "relative_intensity": 0, "raman_active": true, "kinetic_energy": "O 58%, Ca 27%"}, {"frequency_cm-1": 185, "symmetry": "A", "relative_intensity": 1, "raman_active": true, "kinetic_energy": "O 52%, Ca 20%, Ti 17%"}, {"frequency_cm-1": 201, "symmetry": "A", "relative_intensity": 4, "raman_active": true, "kinetic_energy": "O 59%, Ca 16%"}, {"frequency_cm-1": 210, "symmetry": "A", "relative_intensity": 1, "raman_active": true, "kinetic_energy": "O 65%, Ca 26%"}, {"frequency_cm-1": 240, "symmetry": "A", "relative_intensity": 0, "raman_active": true, "kinetic_energy": "Ca 71%, O 25%"}, {"frequency_cm-1": 246, "symmetry": "A", "relative_intensity": 14, "raman_active": true, "kinetic_energy": "O 42%, Ca 25%, F 25%"}, {"frequency_cm-1": 279, "symmetry": "A", "relative_intensity": 4, "raman_active": true, "kinetic_energy": "O 46%, Ti 16%, Ca 16%"}, {"frequency_cm-1": 285, "symmetry": "A", "relative_intensity": 12, "raman_active": true, "kinetic_energy": "O 36%, Ca 34%"}, {"frequency_cm-1": 294, "symmetry": "A", "relative_intensity": 5, "raman_active": true, "kinetic_energy": "O 29%, Ti 21%, F 16%"}, {"frequency_cm-1": 304, "symmetry": "A", "relative_intensity": 3, "raman_active": true, "kinetic_energy": "O 74%"}, {"frequency_cm-1": 308, "symmetry": "A", "relative_intensity": 2, "raman_active": true, "kinetic_energy": "O 45%, Ca 39%"}, {"frequency_cm-1": 317, "symmetry": "A", "relative_intensity": 8, "raman_active": true, "kinetic_energy": "O 62%"}, {"frequency_cm-1": 332, "symmetry": "A", "relative_intensity": 18, "raman_active": true, "kinetic_energy": "O 49%, Ti 31%"}, {"frequency_cm-1": 341, "symmetry": "A", "relative_intensity": 59, "raman_active": true, "kinetic_energy": "O 49%, Ti 20%, Ca 18%"}, {"frequency_cm-1": 346, "symmetry": "A", "relative_intensity": 4, "raman_active": true, "kinetic_energy": "O 44%, F 26%"}, {"frequency_cm-1": 349, "symmetry": "A", "relative_intensity": 19, "raman_active": true, "kinetic_energy": "O 69%"}, {"frequency_cm-1": 362, "symmetry": "A", "relative_intensity": 11, "raman_active": true, "kinetic_energy": "O 53%, F 25%"}, {"frequency_cm-1": 365, "symmetry": "A", "relative_intensity": 7, "raman_active": true, "kinetic_energy": "O 74%"}, {"frequency_cm-1": 372, "symmetry": "A", "relative_intensity": 24, "raman_active": true, "kinetic_energy": "O 68%, Al 20%"}, {"frequency_cm-1": 389, "symmetry": "A", "relative_intensity": 0, "raman_active": true, "kinetic_energy": "O 70%, Al 16%"}, {"frequency_cm-1": 394, "symmetry": "A", "relative_intensity": 82, "raman_active": true, "kinetic_energy": "O 44%, Al 43%"}, {"frequency_cm-1": 424, "symmetry": "A", "relative_intensity": 0, "raman_active": true, "kinetic_energy": "O 78%"}, {"frequency_cm-1": 435, "symmetry": "A", "relative_intensity": 38, "raman_active": true, "kinetic_energy": "O 55%, Al 25%"}, {"frequency_cm-1": 467, "symmetry": "A", "relative_intensity": 9, "raman_active": true, "kinetic_energy": "O 76%"}, {"frequency_cm-1": 482, "symmetry": "A", "relative_intensity": 1, "raman_active": true, "kinetic_energy": "O 58%, F 30%"}, {"frequency_cm-1": 493, "symmetry": "A", "relative_intensity": 17, "raman_active": true, "kinetic_energy": "O 58%, F 21%"}, {"frequency_cm-1": 513, "symmetry": "A", "relative_intensity": 3, "raman_active": true, "kinetic_energy": "O 58%, Si 21%"}, {"frequency_cm-1": 553, "symmetry": "A", "relative_intensity": 2, "raman_active": true, "kinetic_energy": "O 79%"}, {"frequency_cm-1": 557, "symmetry": "A", "relative_intensity": 2, "raman_active": true, "kinetic_energy": "O 59%, Si 25%"}, {"frequency_cm-1": 569, "symmetry": "A", "relative_intensity": 6, "raman_active": true, "kinetic_energy": "O 69%, Si 20%"}, {"frequency_cm-1": 572, "symmetry": "A", "relative_intensity": 7, "raman_active": true, "kinetic_energy": "O 62%, Si 20%"}, {"frequency_cm-1": 581, "symmetry": "A", "relative_intensity": 0, "raman_active": true, "kinetic_energy": "O 72%, Si 22%"}, {"frequency_cm-1": 614, "symmetry": "A", "relative_intensity": 21, "raman_active": true, "kinetic_energy": "Al 53%, O 29%"}, {"frequency_cm-1": 823, "symmetry": "A", "relative_intensity": 100, "raman_active": true, "kinetic_energy": "O 56%, Si 43%", "motion": "stretches Si–O"}, {"frequency_cm-1": 846, "symmetry": "A", "relative_intensity": 40, "raman_active": true, "kinetic_energy": "O 78%", "motion": "stretches Ti–O and Si–O"}, {"frequency_cm-1": 857, "symmetry": "A", "relative_intensity": 35, "raman_active": true, "kinetic_energy": "O 65%, Si 35%", "motion": "stretches Si–O"}, {"frequency_cm-1": 870, "symmetry": "A", "relative_intensity": 57, "raman_active": true, "kinetic_energy": "O 80%, Si 16%", "motion": "stretches Si–O and Ti–O"}, {"frequency_cm-1": 892, "symmetry": "A", "relative_intensity": 28, "raman_active": true, "kinetic_energy": "O 67%, Si 32%", "motion": "stretches Si–O"}, {"frequency_cm-1": 907, "symmetry": "A", "relative_intensity": 27, "raman_active": true, "kinetic_energy": "O 75%, Si 24%", "motion": "stretches Si–O"}, {"frequency_cm-1": 920, "symmetry": "A", "relative_intensity": 15, "raman_active": true, "kinetic_energy": "O 73%, Si 27%", "motion": "stretches Si–O"}, {"frequency_cm-1": 942, "symmetry": "A", "relative_intensity": 48, "raman_active": true, "kinetic_energy": "O 71%, Si 29%", "motion": "stretches Si–O"}, {"frequency_cm-1": 1003, "symmetry": "A", "relative_intensity": 3, "raman_active": true, "kinetic_energy": "O 71%, Si 25%", "motion": "stretches Si–O"}]}, "structure": {"cell": {"a": 5.358, "b": 5.423, "c": 7.043, "alpha": 104.78, "beta": 104.12, "gamma": 105.8}, "sites": [["Ca", "1a", 0, 0, 0], ["Ca", "1a", 0.3387, 0.6746, 0.5297], ["Al", "1a", 0.6697, 0.3357, 0.7703], ["Ti", "1a", 0.6754, 0.3291, 0.2452], ["Si", "1a", 0.3473, 0.6474, 0.0104], ["Si", "1a", 0.9886, 0.0255, 0.5226], ["O", "1a", 0.0405, 0.5762, 0.8498], ["O", "1a", 0.2966, 0.0979, 0.6802], ["O", "1a", 0.3574, 0.4466, 0.1506], ["O", "1a", 0.4187, 0.9559, 0.1724], ["O", "1a", 0.5619, 0.6423, 0.8804], ["O", "1a", 0.7423, 0.2687, 0.0132], ["O", "1a", 0.772, 0.0322, 0.6495], ["O", "1a", 0.9148, 0.7136, 0.3686], ["O", "1a", 0.983, 0.2259, 0.3832], ["F", "1a", 0.5948, 0.4032, 0.5255]], "relaxed_in": "r²SCAN", "starting_structure": "a calculated one from the Materials Project"}, "ground_state": {"method": "r²SCAN", "program": "dft", "energy_above_hull_meV_per_atom": 0, "magnetic_order": "none"}, "notes_on_the_results": {"notes": ["The second strongest line, at 394 cm⁻¹, is 82% as strong as the strongest, so a small error could make them change places.", "The Born charges, as means over directions and each element's atoms, are 2.43 for Ca, 3.37 for Al, 4.60 for Ti, 3.37 for Si, −2.02 for O and −1.37 for F. A line's dipole needn't follow from the mean Born charges, since their principal values run from 2.71 to 3.96 for Si, from −3.75 to −1.09 for O and from −2.04 to −0.84 for F.", "The remaining notes are on the crystal's structure and ground state.", "Learned potentials relaxed some other structures of this formula and put them higher, and DFT didn't calculate them, so one may still be lower."]}, "run_times": {"this_property": ["r²SCAN DFPT Γ-point phonons, permittivity and Born charges with their ground state (16 atoms, 60 k-points, further k-points of its own for the field's response): 49 s on 16 vCPUs (AMD EPYC)."]}}